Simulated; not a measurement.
{"material": "amorphous SiO₂/largely crystalline HfO₂ with an oxide layer of 75% W and 25% Pb", "family": "dipole layers between amorphous silica and largely crystalline hafnia", "design": {"dopant": "Pb", "codopant": "W", "share": 75}, "added_cations_1e14_per_cm2": {"Pb": 1.81, "W": 5.44}, "method": "Learned potentials made this structure. NEP89 quenched the two films, and PET-MAD relaxed them, and then, with every mass set to 25 u, melted the middle of the stack at 5000 K, held it at 3200 K for 4.5 ps, cooled it to 1400 K in 9 ps and then to 100 K, and relaxed it. r²SCAN at 500 eV (PAW, Γ point, dipole correction) then relaxed it for up to 12 steps, towards 0.12 eV/Å. Atoms tagged 0 stayed where the potentials put them, and those tagged 2 moved as one body. The undoped stacks' and crystalline oxides' values were calculated beforehand in the DFT code, with the same PAW files. A threshold shift is the vacuum step of a blank, which is the same stack with a layer of HfO₂, less this stack's.", "check_against_measurements": "This method missed its check: for six elements, differences between mean shifts were 0.32 V off, where 0.25 was allowed and predicting no change gives 0.44. That supports a large change's direction, and not its size. The other quantities are unchecked. No measured shift was compared for Pb. No measured shift was compared for W.", "limits": "There is no silicon channel, gate metal or fixed charge, and the layer was put at the interface by hand. The potentials have no explicit long-range electrostatics. PET-MAD's energies favour large dipoles more than r²SCAN's do, so it probably exaggerates differences between layers. The slab's free faces can set its gap. The melt's height is fixed by an assumed volume for each oxide, which the added thickness mostly repeats.", "note": "This is one small glass. Its step scatters from glass to glass by 0.6 to 1.2 V, depending on the layer, so only the mean of many is a prediction. A state's shares are as the DFT code divides it among the atoms, and another division would give other shares.", "zero_of_the_shifts": "The blank only adds HfO₂ to HfO₂, which should shift nothing, yet its vacuum step lies 0.26 ± 0.05 V from that of the stack with no layer, for an unknown cause. So the zero of these shifts is unsure by about that much, and those from the blank were mostly more negative than the measured ones.", "threshold_shift_of_all_cells_V": {"mean": -0.523, "standard_error": 0.065, "cells": 128, "mean_from_the_stack_with_no_layer": -0.258}, "r2SCAN": {"vacuum_step_hafnia_less_silica_eV": -1.866, "slab_gap_eV": 3.423, "highest_filled_state_shares": {"O": 0.95, "Si": 0.04, "Hf": 0.0, "W": 0.01, "Pb": 0.01}, "lowest_empty_state_shares": {"O": 0.38, "Si": 0.01, "Hf": 0.01, "W": 0.59, "Pb": 0.01}, "threshold_shift_V": 0.763, "largest_force_left_eV_per_angstrom": 0.112, "dopants": {"Pb": {"effective_coordination_number": 3.54, "oxygen_bond_angstrom": 2.36, "share_of_its_oxygens_on_Si": 0.14, "share_of_its_oxygens_on_Hf": 0.57}, "W": {"effective_coordination_number": 4.19, "oxygen_bond_angstrom": 1.805, "share_of_its_oxygens_on_Si": 0.21, "share_of_its_oxygens_on_Hf": 0.38}}, "Si_O_Si_bridges": 45, "oxygens_on_one_Si": 6, "O_O_bonds": 0}, "structure_from_the_learned_potentials": {"cell_angstrom": [10.5, 10.5, 30.0], "elements": "O Si O Si O O Si Si O Si O Si O O O O Si O O O O Si Si O O O Si O O O O O Si O O O O Si O O O O Si O O Si Si Si O O O Si O O Si O O O O O O Si Si O O O O O Si Si Si Si O O O O O Hf O Hf O Hf O O O O Hf O O O Hf O O O Hf Hf O O O O O Hf O O O Hf O O O O O Hf Hf Hf Hf Hf Hf O O Hf O O O O Hf Hf O Hf O O Hf O Hf O O O O Hf Hf Hf O O O O W W O O Pb O O O W O Pb W O O O W O O O O O W O O O O O O", "tags": "1100011110000011101010000110011010101000100101000000110010011111111111001212111211112212122112111112212212221221121221222122121222221111221212111111111111111111111111111111", "positions_angstrom": [[3.191, 0.266, 12.426], [5.889, 0.904, 9.96], [5.775, 4.204, 5.343], [0.482, 7.724, 5.987], [7.397, 4.171, 7.353], [2.706, 3.746, 9.785], [6.495, 10.161, 12.689], [3.8, 9.53, 13.316], [8.566, 6.363, 11.729], [7.151, 4.893, 5.906], [1.87, 5.605, 8.222], [2.647, 4.184, 8.232], [4.549, 8.046, 6.244], [10.038, 4.964, 7.218], [6.618, 2.259, 9.379], [5.596, 4.751, 17.528], [6.039, 5.785, 9.596], [0.224, 9.252, 5.442], [7.915, 7.945, 9.815], [6.677, 8.81, 7.357], [6.033, 0.809, 11.596], [1.114, 0.074, 5.895], [10.056, 5.0, 5.587], [2.691, 8.866, 8.148], [0.391, 0.531, 7.263], [9.45, 3.728, 10.927], [3.733, 4.448, 10.841], [0.072, 7.45, 7.562], [1.223, 1.496, 5.114], [10.15, 5.885, 9.702], [1.986, 10.31, 10.16], [8.544, 4.627, 5.082], [3.296, 9.715, 9.424], [0.797, 4.043, 5.106], [1.119, 1.986, 11.342], [3.434, 2.932, 5.398], [4.387, 0.474, 9.388], [5.918, 7.465, 6.876], [4.088, 4.281, 7.497], [10.306, 6.548, 5.104], [3.888, 8.046, 12.681], [8.363, 1.619, 7.448], [0.286, 5.98, 8.243], [7.547, 5.198, 9.695], [2.669, 10.062, 5.948], [8.129, 7.951, 11.471], [9.507, 0.617, 8.07], [7.537, 9.067, 8.703], [5.611, 6.534, 8.168], [2.092, 7.518, 5.935], [8.942, 9.605, 8.175], [4.738, 3.371, 6.301], [5.259, 10.066, 13.734], [9.812, 1.386, 9.503], [7.131, 2.637, 7.838], [1.788, 3.089, 7.36], [9.236, 8.909, 12.132], [5.706, 2.26, 7.071], [6.842, 6.506, 5.939], [5.699, 6.767, 10.866], [3.461, 1.243, 16.062], [10.026, 2.18, 10.904], [4.219, 7.321, 11.26], [5.089, 4.531, 9.941], [3.269, 6.006, 11.156], [4.007, 8.533, 10.232], [6.761, 8.695, 12.054], [3.9, 3.584, 12.164], [1.791, 0.52, 11.596], [8.92, 5.26, 10.558], [1.808, 2.898, 5.722], [3.081, 8.616, 6.582], [6.835, 10.223, 9.5], [1.937, 9.003, 24.914], [5.444, 2.723, 21.102], [5.437, 9.001, 24.909], [5.497, 0.142, 21.178], [0.154, 6.907, 20.762], [0.337, 8.299, 19.21], [3.688, 2.604, 24.476], [6.525, 2.424, 18.952], [3.672, 1.632, 20.804], [8.786, 2.741, 20.634], [3.671, 5.474, 19.391], [3.69, 4.073, 23.085], [7.189, 4.072, 23.094], [5.278, 4.146, 19.558], [1.946, 6.56, 24.858], [5.498, 8.004, 20.999], [0.187, 4.076, 23.097], [7.187, 2.599, 24.48], [1.925, 7.994, 21.12], [1.909, 2.746, 21.072], [8.937, 6.559, 24.865], [3.684, 6.874, 20.818], [0.158, 1.635, 20.774], [3.707, 0.223, 19.367], [8.855, 8.475, 17.283], [1.89, 5.482, 21.243], [1.941, 3.752, 24.905], [7.191, 1.347, 22.894], [5.313, 9.367, 19.445], [3.696, 6.602, 22.899], [0.18, 1.35, 22.899], [3.02, 7.052, 16.683], [5.44, 5.191, 23.382], [0.185, 9.322, 23.1], [7.19, 6.6, 22.903], [10.038, 8.974, 14.795], [3.686, 9.321, 23.093], [8.935, 3.751, 24.913], [9.13, 4.287, 19.355], [1.978, 4.228, 19.596], [3.689, 7.853, 24.486], [1.996, 9.438, 19.648], [0.187, 7.855, 24.493], [8.937, 5.192, 23.389], [1.906, 0.224, 21.256], [5.439, 1.308, 24.846], [7.188, 7.852, 24.49], [3.686, 1.347, 22.894], [8.947, 0.22, 21.114], [7.19, 9.319, 23.095], [5.439, 6.557, 24.859], [9.183, 9.504, 19.103], [0.186, 2.604, 24.484], [4.969, 9.624, 17.258], [5.438, 10.435, 23.376], [0.189, 6.602, 22.908], [8.935, 9.003, 24.918], [1.936, 10.439, 23.382], [5.435, 3.75, 24.906], [7.139, 6.724, 20.771], [3.623, 8.227, 19.274], [3.619, 2.975, 19.244], [8.994, 5.506, 21.222], [1.936, 1.312, 24.85], [8.936, 10.439, 23.383], [7.107, 1.441, 20.785], [1.94, 5.192, 23.383], [7.234, 5.139, 19.42], [8.934, 1.309, 24.856], [8.375, 5.923, 17.044], [5.417, 5.447, 21.232], [9.401, 7.606, 15.768], [3.461, 10.044, 16.414], [6.476, 7.551, 18.762], [2.001, 9.81, 17.408], [0.506, 1.567, 17.024], [0.22, 5.535, 19.278], [0.316, 2.987, 19.145], [8.628, 3.142, 17.577], [2.072, 5.726, 16.147], [7.744, 0.051, 13.636], [4.419, 3.286, 14.203], [7.575, 1.662, 17.598], [9.272, 1.333, 12.078], [0.381, 6.392, 15.729], [6.662, 1.636, 16.159], [9.611, 10.473, 13.363], [1.933, 4.488, 17.417], [5.969, 7.014, 16.044], [3.052, 9.319, 14.757], [10.092, 1.017, 14.7], [2.887, 4.911, 14.792], [6.634, 6.244, 17.407], [0.323, 0.317, 19.232], [0.802, 10.237, 12.596], [8.176, 7.152, 14.688], [7.173, 0.036, 19.074], [9.011, 0.501, 17.449], [8.708, 7.992, 20.467]]}, "structure_after_r2SCAN": {"cell_angstrom": [10.5, 10.5, 30.0], "elements": "O Si O Si O O Si Si O Si O Si O O O O Si O O O O Si Si O O O Si O O O O O Si O O O O Si O O O O Si O O Si Si Si O O O Si O O Si O O O O O O Si Si O O O O O Si Si Si Si O O O O O Hf O Hf O Hf O O O O Hf O O O Hf O O O Hf Hf O O O O O Hf O O O Hf O O O O O Hf Hf Hf Hf Hf Hf O O Hf O O O O Hf Hf O Hf O O Hf O Hf O O O O Hf Hf Hf O O O O W W O O Pb O O O W O Pb W O O O W O O O O O W O O O O O O", "tags": "1100011110000011101010000110011010101000100101000000110010011111111111001212111211112212122112111112212212221221121221222122121222221111221212111111111111111111111111111111", "positions_angstrom": [[3.077, 0.277, 12.335], [5.854, 0.917, 9.906], [5.775, 4.204, 5.343], [0.482, 7.724, 5.987], [7.397, 4.171, 7.353], [2.681, 3.738, 9.782], [6.332, 10.2, 12.634], [3.65, 9.546, 13.243], [8.474, 6.382, 11.726], [7.151, 4.893, 5.906], [1.87, 5.605, 8.222], [2.647, 4.184, 8.232], [4.549, 8.046, 6.244], [10.038, 4.964, 7.218], [6.618, 2.272, 9.372], [4.649, 5.045, 17.161], [5.985, 5.79, 9.603], [0.224, 9.252, 5.442], [7.858, 7.921, 9.79], [6.677, 8.81, 7.357], [5.893, 0.835, 11.538], [1.114, 0.074, 5.895], [10.056, 5.0, 5.587], [2.691, 8.866, 8.148], [0.391, 0.531, 7.263], [9.396, 3.763, 10.911], [3.662, 4.495, 10.843], [0.072, 7.45, 7.562], [1.223, 1.496, 5.114], [10.109, 5.906, 9.693], [1.932, 10.375, 10.068], [8.544, 4.627, 5.082], [3.27, 9.771, 9.388], [0.797, 4.043, 5.106], [1.037, 2.028, 11.336], [3.434, 2.932, 5.398], [4.364, 0.511, 9.294], [5.918, 7.465, 6.876], [4.088, 4.281, 7.497], [10.306, 6.548, 5.104], [3.752, 8.045, 12.654], [8.363, 1.619, 7.448], [0.286, 5.98, 8.243], [7.495, 5.212, 9.693], [2.669, 10.062, 5.948], [7.974, 7.949, 11.442], [9.507, 0.617, 8.07], [7.537, 9.067, 8.703], [5.611, 6.534, 8.168], [2.092, 7.518, 5.935], [8.942, 9.605, 8.175], [4.738, 3.371, 6.301], [5.107, 10.048, 13.686], [9.805, 1.401, 9.486], [7.131, 2.637, 7.838], [1.788, 3.089, 7.36], [9.093, 8.924, 12.068], [5.706, 2.26, 7.071], [6.842, 6.506, 5.939], [5.633, 6.784, 10.866], [2.674, 1.549, 15.707], [9.958, 2.22, 10.872], [4.146, 7.366, 11.221], [5.042, 4.538, 9.97], [3.187, 6.07, 11.041], [3.997, 8.631, 10.248], [6.624, 8.756, 11.955], [3.774, 3.729, 12.23], [1.69, 0.542, 11.517], [8.868, 5.293, 10.543], [1.808, 2.898, 5.722], [3.081, 8.616, 6.582], [6.825, 10.235, 9.484], [0.991, 9.294, 24.579], [4.515, 3.024, 20.764], [4.491, 9.292, 24.575], [4.547, 0.443, 20.861], [-0.784, 7.205, 20.418], [-0.593, 8.599, 18.887], [2.742, 2.895, 24.141], [5.552, 2.684, 18.597], [2.738, 1.922, 20.475], [7.81, 3.025, 20.329], [2.728, 5.758, 19.056], [2.744, 4.364, 22.75], [6.243, 4.363, 22.759], [4.338, 4.434, 19.213], [1.0, 6.851, 24.523], [4.576, 8.291, 20.693], [-0.759, 4.367, 22.762], [6.24, 2.89, 24.145], [0.996, 8.279, 20.778], [0.983, 3.03, 20.756], [7.99, 6.85, 24.53], [2.751, 7.159, 20.481], [-0.779, 1.915, 20.458], [2.78, 0.524, 19.03], [7.965, 8.797, 16.987], [0.94, 5.776, 20.91], [0.995, 4.043, 24.571], [6.245, 1.638, 22.559], [4.403, 9.672, 19.159], [2.749, 6.892, 22.565], [-0.766, 1.641, 22.564], [1.947, 7.203, 16.435], [4.494, 5.482, 23.047], [-0.761, 9.613, 22.765], [6.244, 6.891, 22.568], [9.582, 8.996, 14.695], [2.74, 9.612, 22.758], [7.989, 4.042, 24.579], [8.187, 4.582, 19.068], [1.033, 4.5, 19.281], [2.742, 8.144, 24.152], [1.074, 9.718, 19.311], [-0.759, 8.146, 24.158], [7.991, 5.483, 23.055], [0.977, 0.507, 20.925], [4.492, 1.599, 24.511], [6.241, 8.143, 24.155], [2.74, 1.638, 22.559], [8.026, 0.508, 20.794], [6.243, 9.61, 22.76], [4.493, 6.848, 24.524], [8.26, 9.827, 18.78], [-0.76, 2.895, 24.149], [4.197, 10.002, 17.029], [4.492, 10.726, 23.042], [-0.757, 6.893, 22.573], [7.989, 9.294, 24.583], [0.99, 10.73, 23.048], [4.489, 4.04, 24.572], [6.201, 7.016, 20.436], [2.719, 8.524, 18.953], [2.686, 3.259, 18.919], [8.049, 5.792, 20.889], [0.989, 1.603, 24.516], [7.99, 10.73, 23.048], [6.169, 1.74, 20.456], [0.994, 5.483, 23.049], [6.289, 5.446, 19.055], [7.987, 1.6, 24.522], [7.394, 6.272, 16.652], [4.482, 5.734, 20.889], [8.527, 7.812, 15.556], [2.7, 10.369, 16.158], [5.518, 7.84, 18.428], [1.17, 10.106, 17.057], [-0.219, 1.82, 16.734], [-0.731, 5.845, 18.928], [-0.66, 3.3, 18.906], [7.648, 3.516, 17.271], [1.068, 5.855, 15.852], [7.598, 0.123, 13.545], [3.827, 3.716, 14.357], [6.668, 2.001, 17.252], [9.139, 1.369, 11.995], [-0.67, 6.392, 15.468], [5.806, 1.994, 15.772], [9.453, 10.471, 13.228], [0.986, 4.602, 17.122], [4.982, 7.338, 15.696], [2.697, 9.44, 14.579], [10.012, 0.992, 14.574], [1.934, 5.101, 14.499], [5.654, 6.567, 17.053], [-0.577, 0.608, 18.912], [0.647, 10.238, 12.452], [7.319, 7.652, 14.38], [6.266, 0.333, 18.78], [8.109, 0.863, 17.142], [7.77, 8.277, 20.124]]}, "run_times": ["melt and quench of 2 cells with the learned potential PET-MAD, 64 runs (172 atoms): 2,232 to 5,396 s each on 4 vCPUs (AMD EPYC, Intel Xeon).", "r²SCAN relaxation, 128 runs (172 atoms): 120 to 1,000 s each on 16 vCPUs (AMD EPYC, Intel Xeon).", "HSE06 single point, 4 runs (172 atoms): 479 to 562 s each on 16 vCPUs (AMD EPYC)."]}